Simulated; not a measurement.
{"material": "amorphous SiO₂/largely crystalline HfO₂ with an oxide layer of 75% Ce and 25% Nb", "family": "dipole layers between amorphous silica and largely crystalline hafnia", "design": {"dopant": "Nb", "codopant": "Ce", "share": 75}, "added_cations_1e14_per_cm2": {"Ce": 5.44, "Nb": 1.81}, "method": "Learned potentials made this structure. NEP89 quenched the two films, and PET-MAD relaxed them, and then, with every mass set to 25 u, melted the middle of the stack at 5000 K, held it at 3200 K for 4.5 ps, cooled it to 1400 K in 9 ps and then to 100 K, and relaxed it. r²SCAN at 500 eV (PAW, Γ point, dipole correction) then relaxed it for up to 12 steps, towards 0.12 eV/Å. Atoms tagged 0 stayed where the potentials put them, and those tagged 2 moved as one body. The undoped stacks' and crystalline oxides' values were calculated beforehand in the DFT code, with the same PAW files. A threshold shift is the vacuum step of a blank, which is the same stack with a layer of HfO₂, less this stack's.", "check_against_measurements": "This method missed its check: for six elements, differences between mean shifts were 0.32 V off, where 0.25 was allowed and predicting no change gives 0.44. That supports a large change's direction, and not its size. The other quantities are unchecked. No measured shift was compared for Ce. No measured shift was compared for Nb.", "limits": "There is no silicon channel, gate metal or fixed charge, and the layer was put at the interface by hand. The potentials have no explicit long-range electrostatics. PET-MAD's energies favour large dipoles more than r²SCAN's do, so it probably exaggerates differences between layers. The slab's free faces can set its gap. The melt's height is fixed by an assumed volume for each oxide, which the added thickness mostly repeats.", "note": "This is one small glass. Its step scatters from glass to glass by 0.6 to 1.2 V, depending on the layer, so only the mean of many is a prediction. A state's shares are as the DFT code divides it among the atoms, and another division would give other shares.", "zero_of_the_shifts": "The blank only adds HfO₂ to HfO₂, which should shift nothing, yet its vacuum step lies 0.26 ± 0.05 V from that of the stack with no layer, for an unknown cause. So the zero of these shifts is unsure by about that much, and those from the blank were mostly more negative than the measured ones.", "threshold_shift_of_all_cells_V": {"mean": -0.548, "standard_error": 0.058, "cells": 121, "mean_from_the_stack_with_no_layer": -0.285}, "r2SCAN": {"vacuum_step_hafnia_less_silica_eV": -0.196, "slab_gap_eV": 0.882, "highest_filled_state_shares": {"Si": 0.0, "O": 0.93, "Hf": 0.04, "Ce": 0.03, "Nb": 0.0}, "lowest_empty_state_shares": {"Si": 0.0, "O": 0.04, "Hf": 0.0, "Ce": 0.96, "Nb": 0.0}, "threshold_shift_V": -1.826, "largest_force_left_eV_per_angstrom": 0.086, "dopants": {"Ce": {"effective_coordination_number": 5.52, "oxygen_bond_angstrom": 2.25, "share_of_its_oxygens_on_Si": 0.38, "share_of_its_oxygens_on_Hf": 0.69}, "Nb": {"effective_coordination_number": 5.72, "oxygen_bond_angstrom": 1.991, "share_of_its_oxygens_on_Si": 0.0, "share_of_its_oxygens_on_Hf": 0.92}}, "Si_O_Si_bridges": 40, "oxygens_on_one_Si": 16, "O_O_bonds": 0}, "structure_from_the_learned_potentials": {"cell_angstrom": [10.5, 10.5, 29.0], "elements": "Si O O Si O O Si O O O O O O O O O O O Si Si O Si O O O O Si Si O O Si O O Si Si O Si O Si Si O O O O Si Si O O O O O O O Si Si O O O Si Si Si O O Si O O O Si O O O Si O Hf Hf O Hf O O O Hf O O Hf O O O O O O Hf Hf Hf O O O O Hf O Hf Hf O O Hf Hf O O Hf O Hf Hf O Hf O Hf O Hf O O O O O Hf O O Hf O O O Hf O O O O O O O O O O O Hf O Hf O O O O O O O O O Ce Nb Ce O O O Ce O Ce Ce Nb Ce O O O O", "tags": "1101100101110010011011110110010001000101000001111001001000110110100010101112221221122122211212112222111212211222211211112211221211212112212211121111111111111111111111111", "positions_angstrom": [[5.351, 8.866, 10.25], [3.261, 6.668, 9.557], [6.627, 9.704, 5.151], [2.203, 5.218, 13.068], [3.844, 2.678, 17.679], [6.718, 4.893, 7.345], [4.509, 2.993, 8.058], [5.881, 2.918, 8.874], [7.6, 8.615, 7.443], [1.677, 10.075, 15.21], [1.395, 4.865, 9.984], [6.725, 9.831, 9.915], [5.556, 5.339, 5.008], [1.045, 4.351, 5.668], [4.122, 9.649, 9.551], [8.348, 3.036, 8.008], [1.243, 9.675, 5.282], [7.584, 4.377, 10.079], [1.866, 6.369, 10.372], [0.204, 8.68, 6.058], [4.914, 8.63, 11.759], [8.304, 0.513, 15.183], [4.125, 7.919, 16.116], [0.834, 7.552, 9.937], [4.457, 6.346, 7.127], [6.87, 0.643, 15.975], [3.687, 2.94, 13.971], [7.862, 9.688, 6.228], [9.864, 2.401, 5.971], [8.722, 3.615, 12.546], [4.021, 10.445, 8.167], [7.293, 3.114, 5.56], [2.915, 6.08, 5.034], [0.871, 3.367, 9.626], [3.371, 5.82, 8.19], [4.822, 3.277, 6.478], [7.117, 3.914, 8.588], [0.262, 10.187, 10.144], [1.555, 5.878, 5.924], [8.485, 3.298, 10.974], [3.652, 4.265, 8.607], [3.831, 10.454, 5.047], [1.917, 5.953, 7.505], [3.85, 1.557, 8.257], [6.113, 4.17, 6.006], [1.084, 0.777, 11.162], [6.149, 7.619, 9.472], [6.868, 9.136, 17.913], [1.778, 7.707, 17.034], [1.891, 1.73, 5.9], [5.171, 9.845, 7.186], [1.615, 2.076, 10.317], [8.015, 0.734, 6.716], [0.844, 2.901, 6.404], [5.881, 8.278, 13.102], [9.223, 9.119, 5.55], [2.683, 10.059, 7.332], [0.941, 3.118, 8.018], [0.04, 8.79, 9.284], [7.422, 8.572, 9.032], [2.395, 0.167, 5.845], [4.364, 1.671, 13.231], [9.369, 1.748, 15.401], [8.362, 2.306, 6.537], [2.266, 10.466, 11.863], [4.749, 7.971, 5.128], [0.517, 7.113, 5.667], [4.431, 6.442, 5.513], [9.895, 3.318, 10.202], [0.293, 8.938, 7.665], [10.476, 1.234, 12.293], [5.069, 9.499, 5.587], [10.476, 0.404, 20.338], [7.402, 2.185, 19.971], [0.637, 2.227, 19.663], [3.794, 9.19, 22.173], [4.911, 7.441, 22.462], [6.276, 0.438, 23.934], [9.134, 5.175, 17.608], [3.792, 5.695, 22.173], [4.909, 0.44, 22.459], [2.345, 5.912, 14.51], [10.103, 7.118, 15.796], [7.574, 9.184, 23.563], [3.794, 2.192, 22.171], [10.218, 7.315, 20.419], [9.044, 5.687, 22.174], [6.32, 2.184, 21.976], [8.718, 0.434, 23.984], [2.444, 1.23, 19.276], [10.214, 2.955, 13.653], [2.326, 9.188, 23.566], [9.311, 5.575, 19.601], [3.47, 3.942, 23.986], [3.491, 4.205, 12.962], [2.237, 7.917, 19.559], [8.718, 3.933, 23.983], [4.908, 3.943, 22.459], [8.723, 7.436, 23.99], [7.571, 2.184, 23.56], [0.523, 9.049, 19.604], [6.698, 7.786, 15.656], [4.687, 3.487, 15.164], [2.323, 2.191, 23.562], [6.016, 5.718, 19.616], [1.027, 3.941, 23.935], [9.045, 9.184, 22.173], [0.302, 8.971, 16.327], [4.81, 0.575, 20.328], [10.162, 7.436, 22.465], [10.158, 3.936, 22.46], [1.074, 9.179, 21.982], [7.574, 5.685, 23.563], [10.334, 3.973, 20.428], [6.035, 9.44, 19.759], [3.475, 7.443, 23.992], [5.537, 9.365, 16.353], [0.852, 5.611, 18.675], [5.962, 6.03, 17.6], [2.444, 3.561, 20.017], [6.322, 9.182, 21.978], [6.282, 7.436, 23.936], [5.64, 2.251, 16.551], [0.92, 4.263, 12.867], [6.277, 3.939, 23.934], [2.323, 5.691, 23.565], [9.769, 8.468, 18.115], [1.07, 2.184, 21.978], [7.627, 4.336, 19.918], [9.16, 3.229, 16.939], [6.321, 5.686, 21.977], [2.185, 6.4, 11.942], [1.071, 5.685, 21.98], [9.055, 2.285, 18.788], [4.284, 0.579, 16.068], [3.469, 0.442, 23.984], [9.043, 2.183, 22.17], [3.836, 5.966, 19.279], [1.032, 7.435, 23.941], [1.028, 0.44, 23.935], [7.507, 0.242, 20.149], [2.102, 5.515, 20.125], [5.4, 7.563, 20.365], [10.159, 0.435, 22.46], [8.935, 8.498, 9.634], [5.029, 3.814, 20.331], [7.968, 0.654, 13.603], [3.278, 5.689, 16.919], [5.484, 6.78, 13.554], [4.423, 9.116, 18.245], [5.273, 9.395, 14.149], [7.75, 6.852, 19.367], [7.264, 3.338, 16.43], [8.355, 10.427, 11.735], [4.025, 2.29, 19.532], [4.845, 5.973, 15.465], [7.892, 1.783, 10.874], [5.99, 2.038, 18.574], [10.253, 4.071, 15.35], [3.286, 10.439, 13.753], [1.027, 10.197, 17.83], [2.194, 1.251, 16.842], [8.018, 7.341, 17.173], [3.393, 7.478, 18.026], [1.037, 5.653, 16.357], [9.035, 9.656, 15.61], [0.764, 2.712, 17.629], [2.294, 2.287, 14.589], [7.363, 8.652, 12.539]]}, "structure_after_r2SCAN": {"cell_angstrom": [10.5, 10.5, 29.0], "elements": "Si O O Si O O Si O O O O O O O O O O O Si Si O Si O O O O Si Si O O Si O O Si Si O Si O Si Si O O O O Si Si O O O O O O O Si Si O O O Si Si Si O O Si O O O Si O O O Si O Hf Hf O Hf O O O Hf O O Hf O O O O O O Hf Hf Hf O O O O Hf O Hf Hf O O Hf Hf O O Hf O Hf Hf O Hf O Hf O Hf O O O O O Hf O O Hf O O O Hf O O O O O O O O O O O Hf O Hf O O O O O O O O O Ce Nb Ce O O O Ce O Ce Ce Nb Ce O O O O", "tags": "1101100101110010011011110110010001000101000001111001001000110110100010101112221221122122211212112222111212211222211211112211221211212112212211121111111111111111111111111", "positions_angstrom": [[5.428, 8.972, 10.255], [3.285, 6.695, 9.538], [6.627, 9.704, 5.151], [2.399, 5.156, 12.974], [4.189, 2.943, 17.526], [6.718, 4.893, 7.345], [4.509, 2.993, 8.058], [5.883, 2.923, 8.874], [7.6, 8.615, 7.443], [1.963, 10.308, 15.078], [1.386, 4.944, 9.931], [6.775, 9.943, 9.841], [5.556, 5.339, 5.008], [1.045, 4.351, 5.668], [4.148, 9.653, 9.547], [8.348, 3.036, 8.008], [1.243, 9.675, 5.282], [7.593, 4.485, 10.029], [1.895, 6.419, 10.367], [0.204, 8.68, 6.058], [5.049, 8.846, 11.789], [8.583, 0.674, 15.103], [4.412, 8.104, 16.036], [0.879, 7.628, 9.962], [4.457, 6.346, 7.127], [7.188, 0.816, 15.933], [4.12, 3.064, 13.778], [7.862, 9.688, 6.228], [9.864, 2.401, 5.971], [8.766, 3.839, 12.498], [4.021, 10.445, 8.167], [7.293, 3.114, 5.56], [2.915, 6.08, 5.034], [0.883, 3.435, 9.61], [3.371, 5.82, 8.19], [4.822, 3.277, 6.478], [7.117, 3.914, 8.588], [0.336, 10.27, 10.109], [1.555, 5.878, 5.924], [8.495, 3.447, 10.954], [3.652, 4.265, 8.607], [3.831, 10.454, 5.047], [1.917, 5.953, 7.505], [3.85, 1.557, 8.257], [6.113, 4.17, 6.006], [1.169, 0.869, 11.131], [6.226, 7.689, 9.546], [7.186, 9.302, 17.791], [2.058, 7.94, 16.872], [1.891, 1.73, 5.9], [5.171, 9.845, 7.186], [1.668, 2.172, 10.288], [8.015, 0.734, 6.716], [0.844, 2.901, 6.404], [6.075, 8.43, 13.082], [9.223, 9.119, 5.55], [2.683, 10.059, 7.332], [0.941, 3.118, 8.018], [0.088, 8.855, 9.29], [7.474, 8.636, 9.04], [2.395, 0.167, 5.845], [4.784, 1.791, 13.027], [9.678, 1.878, 15.344], [8.362, 2.306, 6.537], [2.377, 10.609, 11.825], [4.749, 7.971, 5.128], [0.517, 7.113, 5.667], [4.431, 6.442, 5.513], [9.901, 3.389, 10.172], [0.293, 8.938, 7.665], [10.535, 1.332, 12.224], [5.069, 9.499, 5.587], [10.799, 0.673, 20.206], [7.747, 2.419, 19.873], [0.968, 2.477, 19.526], [4.117, 9.449, 22.036], [5.234, 7.7, 22.325], [6.599, 0.698, 23.798], [9.502, 5.372, 17.49], [4.115, 5.954, 22.037], [5.232, 0.699, 22.323], [2.564, 5.789, 14.436], [10.394, 7.332, 15.644], [7.898, 9.443, 23.426], [4.117, 2.452, 22.035], [10.496, 7.594, 20.281], [9.367, 5.946, 22.037], [6.643, 2.444, 21.839], [9.042, 0.693, 23.848], [2.773, 1.482, 19.091], [10.244, 3.094, 13.566], [2.649, 9.448, 23.43], [9.648, 5.83, 19.486], [3.793, 4.201, 23.849], [3.749, 4.258, 12.736], [2.514, 8.241, 19.401], [9.042, 4.192, 23.847], [5.232, 4.202, 22.323], [9.046, 7.695, 23.854], [7.894, 2.443, 23.424], [0.788, 9.315, 19.466], [6.954, 7.952, 15.522], [5.094, 3.657, 14.958], [2.646, 2.45, 23.425], [6.351, 5.944, 19.493], [1.35, 4.2, 23.799], [9.368, 9.443, 22.036], [0.605, 9.193, 16.189], [5.13, 0.832, 20.181], [10.486, 7.695, 22.328], [10.482, 4.195, 22.324], [1.397, 9.438, 21.846], [7.897, 5.944, 23.426], [10.675, 4.222, 20.29], [6.366, 9.668, 19.627], [3.798, 7.702, 23.856], [5.82, 9.549, 16.278], [1.206, 5.899, 18.59], [6.286, 6.124, 17.454], [2.78, 3.783, 19.88], [6.645, 9.441, 21.842], [6.605, 7.695, 23.799], [5.973, 2.446, 16.441], [1.153, 4.147, 12.74], [6.6, 4.198, 23.797], [2.646, 5.95, 23.429], [10.078, 8.687, 17.95], [1.393, 2.443, 21.841], [7.957, 4.568, 19.795], [9.461, 3.438, 16.842], [6.644, 5.945, 21.841], [2.234, 6.406, 11.927], [1.394, 5.944, 21.843], [9.395, 2.504, 18.679], [4.609, 0.782, 15.983], [3.792, 0.701, 23.848], [9.366, 2.442, 22.033], [4.154, 6.259, 19.174], [1.355, 7.694, 23.804], [1.351, 0.7, 23.798], [7.83, 0.48, 20.006], [2.459, 5.714, 20.027], [5.757, 7.805, 20.226], [10.482, 0.694, 22.324], [8.985, 8.589, 9.631], [5.341, 4.069, 20.188], [8.192, 0.912, 13.541], [3.542, 5.919, 16.846], [5.672, 6.931, 13.469], [4.727, 9.36, 18.138], [5.547, 9.586, 14.11], [8.073, 7.053, 19.186], [7.582, 3.545, 16.277], [8.45, 10.6, 11.674], [4.375, 2.525, 19.388], [5.174, 6.112, 15.452], [7.871, 1.944, 10.881], [6.326, 2.283, 18.459], [10.452, 4.256, 15.187], [3.578, 10.648, 13.639], [1.289, 10.463, 17.683], [2.517, 1.5, 16.708], [8.364, 7.532, 16.983], [3.652, 7.734, 17.913], [1.296, 5.833, 16.285], [9.302, 9.787, 15.422], [1.096, 3.004, 17.476], [2.793, 2.358, 14.472], [7.535, 8.817, 12.461]]}, "run_times": ["melt and quench of 2 cells with the learned potential PET-MAD, 64 runs (169 atoms): 2,095 to 5,695 s each on 4 vCPUs (AMD EPYC, Intel Xeon).", "r²SCAN relaxation, 127 runs (169 atoms): 546 to 6,864 s each on 16 vCPUs (AMD EPYC, Intel Xeon).", "HSE06 single point, 4 runs (169 atoms): 672 to 1,962 s each on 16 vCPUs (AMD EPYC, Intel Xeon).", "r²SCAN relaxation, with no result as it passed its time limit: 21,604 s on 16 vCPUs (Intel Xeon)."]}